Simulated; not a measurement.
{"formula": "SrMn(SeO4)2", "space_group": "R-3", "property": "infrared spectrum", "method": {"name": "r²SCAN+U (U = 1.7 eV on Mn), from the harmonic vibrations at Γ and the Born charges, with those charges from Berry phases, and with the electronic permittivity in HSE06", "program": "dft", "known_error": "In our tests of r²SCAN on 200 measured infrared and Raman lines of 41 crystals, half of the frequencies were within 1.6% and nine in ten within 7%, soft ones worst, but no intensity was compared with a measurement; none of those tests was on a magnet."}, "notes": ["In our tests HSE06's electronic permittivity was 5% below the measured one in MnO, and 7 to 25% below PBEsol+U's in four oxides.", "By symmetry, the optical modes are 5Ag + 5Eg, seen in Raman spectra alone; and 6Au + 6Eu, seen in infrared spectra alone.", "Only a few kinds of bond are examined in naming a mode's motion, so it may also stretch others.", "The lines are at their harmonic, transverse frequencies. Stability away from Γ wasn't calculated. Intensities are areas, averaged over directions and for a mole of the formula as it's written. A relative one has the largest as 100, and is null where symmetry forbids the line. Brackets give the direction of the field that is absorbed. Only the main shares of the kinetic energy are given.", "The remaining notes are on the crystal's structure and ground state.", "In our tests on oxides of divalent Mn or Ni, the gap in r²SCAN with a U was mostly too narrow, by up to 1.8 eV.", "r²SCAN+U can choose the wrong magnetic order, or give one to a crystal that really has none."], "caution": "The crystal's structure or ground state is in some doubt; see the notes after the results.", "values": {"infrared_active_lines": 12, "strongest_line_cm-1": 850, "its_intensity_km_per_mol": 1933, "total_intensity_km_per_mol": 4986, "highest_polar_longitudinal_frequency_cm-1": 914, "lines": [{"frequency_cm-1": 67, "symmetry": "Eu (⊥ c)", "relative_intensity": 7, "raman_active": false, "kinetic_energy": "Sr 48%, O 42%"}, {"frequency_cm-1": 102, "symmetry": "Eu (⊥ c)", "relative_intensity": 7, "raman_active": false, "kinetic_energy": "O 60%, Sr 31%"}, {"frequency_cm-1": 103, "symmetry": "Au (∥ c)", "relative_intensity": 8, "raman_active": false, "kinetic_energy": "Sr 76%"}, {"frequency_cm-1": 118, "symmetry": "Eg", "relative_intensity": null, "raman_active": true, "kinetic_energy": "Se 54%, O 46%", "motion": "shifts SeO₄ groups"}, {"frequency_cm-1": 148, "symmetry": "Ag", "relative_intensity": null, "raman_active": true, "kinetic_energy": "Se 65%, O 35%", "motion": "shifts SeO₄ groups"}, {"frequency_cm-1": 176, "symmetry": "Au (∥ c)", "relative_intensity": 3, "raman_active": false, "kinetic_energy": "Mn 51%, O 46%"}, {"frequency_cm-1": 184, "symmetry": "Eg", "relative_intensity": null, "raman_active": true, "kinetic_energy": "O 96%", "motion": "turns SeO₄ groups"}, {"frequency_cm-1": 189, "symmetry": "Eu (⊥ c)", "relative_intensity": 22, "raman_active": false, "kinetic_energy": "Mn 72%, O 20%"}, {"frequency_cm-1": 272, "symmetry": "Ag", "relative_intensity": null, "raman_active": true, "kinetic_energy": "O 97%", "motion": "turns SeO₄ groups"}, {"frequency_cm-1": 279, "symmetry": "Au (∥ c)", "relative_intensity": 2, "raman_active": false, "kinetic_energy": "O 57%, Mn 36%", "motion": "stretches Mn–O"}, {"frequency_cm-1": 331, "symmetry": "Eu (⊥ c)", "relative_intensity": 5, "raman_active": false, "kinetic_energy": "O 95%", "motion": "bends SeO₄ groups"}, {"frequency_cm-1": 359, "symmetry": "Eg", "relative_intensity": null, "raman_active": true, "kinetic_energy": "O 98%", "motion": "bends SeO₄ groups"}, {"frequency_cm-1": 387, "symmetry": "Au (∥ c)", "relative_intensity": 25, "raman_active": false, "kinetic_energy": "O 76%, Se 23%", "motion": "bends SeO₄ groups"}, {"frequency_cm-1": 423, "symmetry": "Eu (⊥ c)", "relative_intensity": 37, "raman_active": false, "kinetic_energy": "O 74%, Se 23%", "motion": "bends SeO₄ groups"}, {"frequency_cm-1": 428, "symmetry": "Eg", "relative_intensity": null, "raman_active": true, "kinetic_energy": "O 80%, Se 20%", "motion": "bends SeO₄ groups"}, {"frequency_cm-1": 432, "symmetry": "Ag", "relative_intensity": null, "raman_active": true, "kinetic_energy": "O 90%", "motion": "bends SeO₄ groups"}, {"frequency_cm-1": 830, "symmetry": "Au (∥ c)", "relative_intensity": 8, "raman_active": false, "kinetic_energy": "O 98%", "motion": "stretches Se–O"}, {"frequency_cm-1": 833, "symmetry": "Ag", "relative_intensity": null, "raman_active": true, "kinetic_energy": "O 100%", "motion": "stretches Se–O symmetrically"}, {"frequency_cm-1": 848, "symmetry": "Eg", "relative_intensity": null, "raman_active": true, "kinetic_energy": "O 79%, Se 21%", "motion": "stretches Se–O antisymmetrically"}, {"frequency_cm-1": 850, "symmetry": "Eu (⊥ c)", "relative_intensity": 100, "raman_active": false, "kinetic_energy": "O 80%, Se 20%", "motion": "stretches Se–O antisymmetrically"}, {"frequency_cm-1": 862, "symmetry": "Au (∥ c)", "relative_intensity": 34, "raman_active": false, "kinetic_energy": "O 82%, Se 17%", "motion": "stretches Se–O antisymmetrically"}, {"frequency_cm-1": 895, "symmetry": "Ag", "relative_intensity": null, "raman_active": true, "kinetic_energy": "O 78%, Se 22%", "motion": "stretches Se–O antisymmetrically"}]}, "structure": {"cell": {"a": 5.021, "c": 21.846}, "sites": [["Sr", "3a", 0, 0, 0], ["Mn", "3b", 0, 0, 0.5], ["Se", "6c", 0, 0, 0.2483], ["O", "6c", 0, 0, 0.3237], ["O", "18f", 0.009, 0.3188, 0.7735]], "relaxed_in": "r²SCAN+U (U = 1.7 eV on Mn)", "starting_structure": "a calculated one from the Alexandria database"}, "ground_state": {"method": "r²SCAN+U", "program": "dft", "energy_above_hull_meV_per_atom": 81, "magnetic_order": "ferromagnetic", "kind_of_order_is_decided_in_this_method": false}, "notes_on_the_results": {"notes": ["The Born charges, as means over directions and each element's atoms, are 2.55 for Sr, 2.64 for Mn, 3.36 for Se and −1.49 for O. A line's dipole needn't follow from the mean Born charges, since their principal values run from −2.19 to −1.01 for O.", "The remaining notes are on the crystal's structure and ground state.", "The magnetic order is undecided, since the lowest states are too close to rank with confidence.", "The gap depends on the order: in r²SCAN+U and on the same k-points, another state, with opposed spins and no net moment, has a gap that is 0.12 eV wider."]}, "run_times": {"this_property": ["r²SCAN+U finite-difference Γ-point phonons with their ground state (12 atoms, 81 k-points, spin-polarised): 75 s on 16 vCPUs (AMD EPYC).", "r²SCAN+U single point with Berry-phase polarisation (12 atoms, 5×5×5 k-mesh, spin-polarised): 11 s on 4 vCPUs (AMD EPYC).", "r²SCAN+U single point with Berry-phase polarisation, 12 runs (12 atoms, 5×5×5 k-mesh, spin-polarised): 11 to 15 s each on 16 vCPUs (AMD EPYC), summing to 2.6 min.", "HSE06 single point (12 atoms, 25 k-points, spin-polarised): 13 s on 16 vCPUs (AMD EPYC).", "HSE06 DFPT permittivity and Born charges with their ground state (12 atoms, 25 k-points, further k-points of its own for the field's response, spin-polarised): 2.1 min on 16 vCPUs (AMD EPYC).", "Together these used 99 vCPU-minutes."]}}